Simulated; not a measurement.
{"material": "amorphous Ge₄₈Se₃₂S₂₀", "nominal_atomic_percent": {"Ge": 48.0, "S": 20.0, "Se": 32.0}, "how_its_cells_were_made": "A learned potential (a NEP) cooled 6 melts of about 100 atoms (starting temperature 1200 K) at 0.7 K/ps, under 0.3 GPa, and another, PET-MAD, annealed them. VASP, in r²SCAN+rVV10 without spin, then relaxed each glass's atoms and volume at 0 K. The melts were cooled under a load, which was chosen to bring six trial glasses near their measured densities. So fast a quench leaves more disorder than a real glass has, and the composition may really crystallise or unmix.", "cell": "Number 4 of 6. One cell's values scatter about the glass's.", "atoms_in_the_cell": {"Ge": 48, "S": 20, "Se": 32}, "structure": {"method": "A learned potential's quench, last relaxed in r²SCAN+rVV10 by our DFT code.", "cubic_cell_side_angstrom": 13.727, "positions_angstrom": {"Ge": [[4.72, 4.07, 6.92], [4.6, 10.71, 0.94], [10.13, 9.15, 9.04], [2.28, 12.87, 5.41], [7.28, 4.46, 5.05], [0.33, 2.65, 4.16], [5.87, 11.59, 5.4], [2.62, 4.68, 13.33], [5.08, 13.26, 0.38], [6.99, 2.08, 11.78], [9.38, 11.61, 6.43], [11.46, 12.28, 7.67], [1.39, 5.47, 2.6], [1.7, 3.34, 11.42], [7.71, 8.03, 5.48], [4.34, 8.02, 5.92], [2.93, 1.14, 11.58], [0.48, 11.06, 2.24], [12.15, 1.37, 11.09], [9.54, 5.9, 2.71], [9.82, 2.65, 3.12], [12.47, 12.79, 4.01], [12.75, 3.05, 7.97], [13.1, 12.01, 10.82], [2.51, 9.15, 11.87], [8.5, 0.28, 1.13], [4.84, 9.02, 11.09], [7.72, 11.26, 12.03], [9.55, 10.44, 4.14], [0.7, 9.8, 8.27], [5.72, 8.51, 8.73], [13.62, 13.59, 7.14], [5.6, 6.25, 13.51], [10.54, 10.49, 1.67], [2.43, 7.25, 13.59], [3.61, 2.82, 3.42], [11.29, 5.94, 9.3], [7.99, 6.44, 13.02], [3.73, 12.57, 10.56], [5.26, 2.31, 8.76], [2.31, 5.12, 5.83], [6.89, 13.12, 8.84], [7.43, 6.04, 9.94], [0.65, 8.27, 10.38], [1.36, 10.41, 5.8], [10.4, 8.95, 11.6], [10.45, 3.49, 0.05], [0.82, 4.67, 7.86]], "S": [[8.34, 4.64, 11.71], [2.34, 4.32, 9.5], [0.88, 11.98, 9.11], [9.45, 7.2, 0.75], [9.92, 8.3, 4.7], [8.04, 7.88, 11.29], [4.76, 2.71, 10.93], [1.25, 3.76, 1.18], [6.79, 5.19, 7.07], [1.05, 13.19, 3.39], [13.66, 1.27, 9.03], [13.69, 13.64, 12.18], [9.27, 0.48, 3.22], [8.42, 10.23, 7.95], [8.55, 3.8, 1.64], [0.11, 5.09, 4.41], [6.08, 9.82, 12.93], [2.34, 2.7, 5.55], [12.1, 12.28, 1.71], [6.45, 1.13, 1.25]], "Se": [[4.4, 7.74, 1.19], [9.48, 3.59, 5.28], [4.35, 12.58, 3.94], [2.58, 11.13, 13.22], [7.04, 10.08, 3.93], [11.88, 2.91, 2.09], [4.88, 4.05, 0.24], [3.65, 5.34, 3.35], [10.68, 3.66, 8.97], [13.14, 3.57, 11.74], [11.47, 6.71, 11.52], [12.29, 1.92, 5.9], [5.7, 2.66, 4.99], [7.65, 1.82, 9.19], [10.86, 12.43, 10.0], [4.7, 10.36, 7.1], [9.78, 1.09, 13.06], [3.1, 0.94, 0.22], [13.09, 6.57, 7.9], [13.0, 9.87, 11.81], [9.5, 6.99, 8.16], [8.31, 11.63, 0.85], [6.0, 13.19, 11.76], [4.46, 0.03, 8.31], [11.97, 9.85, 7.52], [2.27, 8.51, 4.72], [7.1, 6.28, 3.51], [3.51, 7.56, 8.25], [0.69, 7.45, 1.51], [4.82, 6.51, 11.26], [7.53, 13.22, 6.25], [13.02, 10.28, 4.39]]}}, "density": {"method": "The volume that VASP's r²SCAN+rVV10 gave after the learned potential's quench.", "known_error": "It was about 4% under the measured density in 32 chalcogenide glasses and films.", "g_per_cm3": 4.27}, "thermal_conductivity": {"method": "Calculated by the harmonic theory of Allen and Feldman, in r²SCAN+rVV10 without spin, by our plane-wave PAW DFT code. That relaxed the cell's atoms again at its volume, to 0.003 eV/Å, and found its force constants by perturbation theory, at 300 eV and Γ. They were interpolated to 4×4×4 wavevectors, with the long-ranged forces of the Born charges. A mode's diffusivity sums its couplings to the others by the heat flux, and we gave that sum's delta function a Gaussian's standard deviation of 0.48 meV, which is four spacings of the lower half of the modes. The modes have Bose–Einstein statistics, and the structure is frozen at every temperature. Anharmonicity, the long free paths of sound waves, any electrons' heat and a film's interfaces are left out.", "known_error": "It usually reads low, and it failed its check on changes. For about 35 chalcogenide glasses and films at room temperature, it gave a median of about 0.75 of the measured value, and 0.6 to 1.15 for eight in ten. Most bulk selenides read about 0.7, as did Ge₂Sb₂Te₅, the best-measured film, while one laboratory's films and two Te-rich glasses mostly read high. It followed the changes among bulk Ge–Ga–Se glasses, but among like tellurides it did worse than assuming none. Other temperatures are unchecked, and many such glasses soften or crystallise below 600 K.", "at_300_k_w_per_m_k": 0.193, "along_x_y_and_z_at_300_k_w_per_m_k": [0.194, 0.191, 0.193], "by_temperature_w_per_m_k": {"100 K": 0.166, "150 K": 0.181, "200 K": 0.187, "250 K": 0.191, "300 K": 0.193, "400 K": 0.195, "500 K": 0.196, "600 K": 0.196}}, "dielectric_response": {"method": "Perturbation theory in r²SCAN+rVV10 by our DFT code, on one shifted k-point, with the ions' part from the harmonic modes at Γ. One soft mode can dominate that part in a cell.", "known_error": "These weren't checked against measurements, and defect levels in a quenched cell's gap can inflate them. In 99 chalcogenide cells the electronic constant was a median 6% above that of a method in VASP, and the static one 9%. In this cell, the program warned that the k-points may be too few for this response.", "electronic_dielectric_constant": 9.7, "static_dielectric_constant": 18.1, "mean_born_charges_e": {"Ge": 2.08, "S": -2.06, "Se": -1.83}}, "run_times": ["r²SCAN+rVV10 relaxation, perturbation theory with a field and Allen–Feldman sums in our DFT code (100 atoms): 792 s on 16 vCPUs (AMD EPYC)."]}